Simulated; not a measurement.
{"formula": "Sr2Mn2O5", "space_group": "Cmmm", "property": "band gap", "method": {"name": "HSE06, without phonons or spin–orbit coupling", "program": "dft", "known_error": "In our tests on 44 magnetic insulators of 3d metals, HSE06 missed the measured gap, mostly an edge of absorption, by 0.7 eV on average, and was usually too wide."}, "notes": ["Whether the gap is direct is judged in the zone of the magnetic cell, which is twice as large as the crystal's primitive cell and folds its bands.", "The remaining notes are on the crystal's structure and ground state.", "r²SCAN+U can choose the wrong magnetic order, or give one to a crystal that really has none."], "values": {"band_gap_eV": 2.13, "gap_type": "indirect, but nearly direct", "least_direct_gap_eV": 2.16, "sizes_of_the_largest_moments_within_atomic_spheres_μB": {"Mn": 3.14}}, "measured": ["Measured on Sr2Mn2O5 (Pbam): ordered moment 3.44 μB (for Mn, 20 K, neutron powder diffraction).", "Measured on Sr2Mn2O5 (Pbam): ordered moment 3.44 μB (for Mn, at 20 K, by neutron diffraction, on a powder)."], "structure": {"cell": {"a": 7.709, "b": 8.257, "c": 3.65}, "sites": [["Sr", "4e", 0.25, 0.25, 0], ["Mn", "2c", 0.5, 0, 0.5], ["Mn", "2d", 0, 0, 0.5], ["O", "2a", 0, 0, 0], ["O", "4h", 0.257, 0, 0.5], ["O", "4j", 0, 0.2732, 0.5]], "relaxed_in": "r²SCAN+U (U = 1.7 eV on Mn)", "starting_structure": "a calculated one from the Materials Project"}, "ground_state": {"method": "r²SCAN+U", "program": "dft", "energy_above_hull_meV_per_atom": 66, "band_gap_eV": 1.15, "magnetic_order": "antiferromagnetic"}, "notes_on_the_results": {"notes": ["The remaining notes are on the crystal's structure and ground state.", "The crystal lies 66 meV per atom above another structure of this formula, a measured one (COD 1001352) in space group Pbam."]}, "run_times": {"this_property": ["HSE06 single point with band energies (18 atoms, 3×3×3 k-mesh, bands at 7 k-points, spin-polarised): 24 s on 16 vCPUs (AMD EPYC)."]}}